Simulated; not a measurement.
{"formula": "PtTiS4", "space_group": "P2/m", "property": "band gap", "method": {"name": "HSE06, without phonons or spin–orbit coupling, but for the values that name the coupling", "program": "dft", "known_error": "In our tests on nine compounds of Pd, Pt or Ir without moments, none an oxide, fluoride or chloride, HSE06 missed the measured gap by 0.3 eV on average, either way."}, "notes": ["HSE06's band edges were sought on its k-mesh, at points where the ground state's bands lie at or near their edges, and where its own levels pointed to a narrower gap. So a place that symmetry doesn't fix is usually taken from those bands, and is only rough.", "The change that spin–orbit coupling makes to the gap is from HSE06 made self-consistent with it.", "Coordinates of k are in the reciprocal axes of the conventional cell."], "caution": "The crystal's structure or ground state is in some doubt; see the notes after the results.", "structure": {"cell": {"a": 5.841, "b": 3.485, "c": 5.698, "beta": 88.66}, "sites": [["Pt", "1a", 0, 0, 0], ["Ti", "1e", 0.5, 0.5, 0], ["S", "2m", 0.3298, 0, 0.2475], ["S", "2n", 0.1619, 0.5, 0.7609]], "relaxed_in": "r²SCAN+rVV10", "starting_structure": "a calculated one from the Open Quantum Materials Database"}, "values": {"band_gap_eV": 1.19, "gap_type": "indirect", "valence_top_at": "Γ", "conduction_bottom_at": "near k = (0.23, 0.24, −0.12)", "least_direct_gap_eV": 1.29, "least_direct_gap_at": "Γ", "band_gap_with_spin_orbit_eV": 1.23, "least_direct_gap_with_spin_orbit_eV": 1.28}, "ground_state": {"method": "r²SCAN+rVV10", "program": "dft", "energy_above_hull_meV_per_atom": 79, "band_gap_eV": 0.66, "band_gap_with_spin_orbit_eV": 0.67, "magnetic_order": "none"}, "notes_on_the_results": {"notes": ["The remaining notes are on the crystal's structure and ground state.", "The crystal's relaxation moved far from the starting structure."]}, "run_times": {"this_property": ["HSE06 single point with band energies, 2 runs (6 atoms): 8 s (45 k-points, bands at 1 k-point) and 16 s (128 k-points, bands at 9 k-points) on 16 vCPUs (AMD EPYC).", "HSE06+SOC single point with band energies (6 atoms, 45 k-points, bands at 1 k-point): 16 s on 16 vCPUs (AMD EPYC).", "Together these used 11 vCPU-minutes."]}}